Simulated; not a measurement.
{"formula": "PmPaSe4", "space_group": "C2/m", "property": "refractive index and optical absorption", "method": {"name": "r²SCAN+rVV10 by independent particles, moved to HSE06's gap, without excitons, local fields, phonons or spin–orbit coupling", "program": "our DFT code", "known_error": "We have no test with 4f electrons held in the core, and in our tests on 54 other crystals with direct gaps over 1.2 eV, it missed the refractive index measured below the gap by 3% on average."}, "notes": ["The onsets share the error of HSE06's gap. In our three tests on gaps that end in an empty f level, HSE06 without spin–orbit coupling lay 0 to 1.1 eV above the measured optical gap.", "Coordinates of k are in the reciprocal axes of the conventional cell.", "The remaining notes are on the crystal's structure and ground state.", "Few compounds of Pa have been made, so a missing competing phase is likelier than usual.", "Pm is calculated as trivalent, with its 4f electrons held in the core, so their moment and levels are left out. Its PAW file is pslibrary's, regenerated with an added f projector that was set by agreement with VASP.", "The gap in r²SCAN+rVV10 is typically 20 to 30% too narrow, by our tests.", "With spin–orbit coupling a gap in r²SCAN+rVV10 is usually too narrow, so it needn't be nearer the real one than the gap without.", "The ground state's values with spin–orbit coupling are our DFT code's without it, plus the changes that VASP finds in r²SCAN, since our DFT code can't add it with our PAW files that hold 4f electrons in the core."], "caution": "Some of these results are doubtful; see the notes after them.", "values": {"refractive_index_at_long_wavelengths": 2.6, "electronic_permittivity": 6.76, "refractive_index_at_589_nm": 2.97, "refractive_index_at_589_nm_by_polarisation": {"nearly perpendicular to the bc plane": 2.55, "at 5° from c": 3.16, "along b": 3.16}, "birefringence_at_long_wavelengths": 0.377, "birefringence_at_589_nm": 0.613, "abbe_number": null, "onset_of_direct_absorption_at_1_per_μm_eV": 2.18, "onset_above_band_gap_eV": 0.36, "onset_of_direct_absorption_at_10_per_μm_eV": 2.66, "direct_absorption_at_589_nm_per_μm": 0.38, "efficiency_of_an_ideal_solar_cell_0.5_μm_thick_by_direct_absorption_percent": 15.8}, "structure": {"cell": {"a": 14.178, "b": 4.212, "c": 7.23, "beta": 120.16}, "sites": [["Pm", "2a", 0, 0, 0], ["Pa", "2d", 0, 0.5, 0.5], ["Se", "4i", 0.1238, 0, 0.4726], ["Se", "4i", 0.377, 0, 0.0641]], "relaxed_in": "r²SCAN+rVV10", "starting_structure": "a calculated one from the Alexandria database"}, "ground_state": {"method": "r²SCAN+rVV10", "program": "our DFT code", "energy_above_hull_meV_per_atom": 53, "magnetic_order_without_4f_moments": "none"}, "notes_on_the_results": {"notes": ["Every transition is moved up by 0.77 eV, which makes the least direct gap 1.93 eV, as in HSE06. The band gap in HSE06 is 1.82 eV, and without phonons nothing is absorbed between the two.", "The transition across r²SCAN+rVV10's least direct gap, at the zone-boundary point k = (0, 0, 0.5), is forbidden or nearly so: its Kane energy 2|p|²/m is under 0.01 eV. The first transition at that point whose mean Kane energy is 1 eV or more lies 2.67 eV higher.", "Some polarisation reaches 1 per μm at 2.10 eV, and at 2.51 eV all of them do, a spread of 0.41 eV. The first polarisation lies along b and the last nearly perpendicular to the bc plane, 90° apart.", "Up to 9 eV, the mean ε₂, smoothed by 0.1 eV, has peaks of 7.1 at 3.4 eV, 8.3 at 4.6 eV and 8.1 at 6.8 eV.", "Light of 589 nm lies above the direct gap, so the index there is the real part of a complex one, which we haven't tested and which can change fast with the wavelength. The mean index rises by 0.3602 from 656 to 486 nm, for an Abbe number of 5.5, which doesn't count, since the crystal absorbs at or near those wavelengths.", "Sunlight (AM1.5G) offers 19.2 mA/cm² above the band gap of 1.82 eV, of which a film 500 nm thick on a mirror, with no reflection at its front, absorbs 11.4 by direct transitions. With only the radiative loss of a perfect absorber with that gap, a film's efficiency would be 15.8%.", "Local fields would lower the index and the absorption most for light polarised perpendicular to its layers. In our tests on four layered semiconductors, that index less the one within the layers was 0.2 to 0.6 too high, so a large birefringence may be half the real one, and a small one many times too small or of the wrong sign. If p, d or f levels of Pa form a band edge, spin–orbit coupling mixes them, which can brighten a weak or forbidden transition, though not one that parity forbids, and can shrink the spread between polarisations. The 4f electrons of Pm are held in the core, so every transition from or to them is missing, and the real crystal can absorb light below these onsets. r²SCAN+rVV10 misplaces the f levels of Pa, so the transitions from or to them are unreliable.", "Spin–orbit coupling, which is left out, narrows the least direct gap by an estimated 0.19 eV, and may move the onsets by as much. The absorption at 589 nm could then be much stronger.", "The remaining notes are on the crystal's structure and ground state.", "The ground state's band edges weren't searched for again with spin–orbit coupling, so its gap with that may be too wide."]}, "run_times": {"this_property": ["Our DFT code, HSE06 single point with band energies (6 atoms, 108 k-points, bands at 6 k-points): 3.4 min on 16 vCPUs (Intel Xeon).", "Our DFT code, r²SCAN+rVV10 single point with independent-particle optics (6 atoms, 96 k-points, 48-point k-mesh for the optics, 95 bands, k·p interpolation between the k-points): 95 s on 4 vCPUs (Intel Xeon).", "Our DFT code, r²SCAN+rVV10 single point with independent-particle optics (6 atoms, 96 k-points, 1 k-point for the optics, 28 empty bands): 48 s on 4 vCPUs (Intel Xeon).", "Together these used 64 vCPU-minutes."]}}